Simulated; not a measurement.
{"series": "β-Hydride elimination from NEtMe in M(NEtMe)2, in the gas", "what_changes": "the central atom, M", "about": "These values are gathered from the members' own records, and the series may have further members that aren't given here. A pair of members is compared in the methods that have both. The methods disagree on it if two put it in opposite orders, each by more than any stated margin, and it's otherwise too close to tell if one is within that margin. Signs are counted likewise. A percentage is null where the mean size is within the margin. Agreement between methods doesn't show that they're right.", "quantities": [{"quantity": "the reaction's enthalpy at 298 K, in kJ/mol", "methods_and_checks": ["Single points, in Gaussian bases, on PBE0-D3(BJ) structures, with shared vibrational and spin–orbit terms. CCSD(T) is in a triple-zeta basis, with MP2's correction to quadruple zeta. A member may never have been made. The check that follows covers only the members that are marked as within it. On 16 measured enthalpies of reductive elimination (of H2, CH4, SiH4 or a halogen, mostly from groups 13 and 14), ωB97M-V is off by a mean of 11 kJ/mol (3.7%), and passes the marks that were set beforehand."], "members": [{"member": "Be(NEtMe)2", "ωB97M-V": 169.7, "PBE0-D3(BJ)": 180.4, "r²SCAN-D4": 173.0, "ωB97M(2)": 169.5, "CCSD(T)": 171.1}, {"member": "Mg(NEtMe)2", "ωB97M-V": 119.0, "PBE0-D3(BJ)": 130.3, "r²SCAN-D4": 126.0, "ωB97M(2)": 120.9, "CCSD(T)": 125.5}, {"member": "Sr(NEtMe)2", "ωB97M-V": 145.2, "PBE0-D3(BJ)": 158.5, "r²SCAN-D4": 154.3, "ωB97M(2)": 152.2, "CCSD(T)": 156.3}, {"member": "Ba(NEtMe)2", "ωB97M-V": 150.4, "PBE0-D3(BJ)": 160.6, "r²SCAN-D4": 155.8, "ωB97M(2)": 155.7, "CCSD(T)": 153.9}, {"member": "Zn(NEtMe)2", "ωB97M-V": 77.6, "PBE0-D3(BJ)": 87.6, "r²SCAN-D4": 81.7, "ωB97M(2)": 83.9, "CCSD(T)": 90.0}, {"member": "Cd(NEtMe)2", "ωB97M-V": 45.0, "PBE0-D3(BJ)": 54.4, "r²SCAN-D4": 49.0, "ωB97M(2)": 50.7, "CCSD(T)": 51.3}, {"member": "Ge(NEtMe)2", "ωB97M-V": 120.4, "PBE0-D3(BJ)": 127.8, "r²SCAN-D4": 123.5, "ωB97M(2)": 124.1, "CCSD(T)": 120.6}, {"member": "Sn(NEtMe)2", "ωB97M-V": 107.2, "PBE0-D3(BJ)": 114.3, "r²SCAN-D4": 111.8, "ωB97M(2)": 112.3, "CCSD(T)": 109.6}, {"member": "Pb(NEtMe)2", "ωB97M-V": 83.6, "PBE0-D3(BJ)": 92.3, "r²SCAN-D4": 89.5, "ωB97M(2)": 91.6, "CCSD(T)": 88.5}, {"member": "S(NEtMe)2", "ωB97M-V": 38.0, "PBE0-D3(BJ)": 48.2, "r²SCAN-D4": 39.0, "ωB97M(2)": 38.6, "CCSD(T)": 34.0}, {"member": "Se(NEtMe)2", "ωB97M-V": 30.9, "PBE0-D3(BJ)": 40.8, "r²SCAN-D4": 32.4, "ωB97M(2)": 35.3, "CCSD(T)": 30.0}, {"member": "Te(NEtMe)2", "note": "ωB97M-V's barrier is 25 kJ/mol above CCSD(T)'s 204 (both electronic), so the main value is unsure.", "ωB97M-V": 48.0, "PBE0-D3(BJ)": 57.6, "r²SCAN-D4": 49.4, "ωB97M(2)": 52.7, "CCSD(T)": 48.7}], "agreement": {"margin": 4.0, "all methods": {"on_each_member's_sign": {"agree": 12, "disagree": 0}, "on_each_pair's_order": {"agree": 61, "disagree": 0, "too_close_to_tell": 5}}, "PBE0-D3(BJ) against ωB97M-V": {"on_each_member's_sign": {"agree": 12, "disagree": 0}, "on_each_pair's_order": {"agree": 63, "disagree": 0, "too_close_to_tell": 3}, "mean_difference": 9.82, "mean_absolute_difference_as_percent_of_the_mean_size": 10.4, "mean_absolute_difference_in_changes_between_members_as_percent_of_their_mean_size": 3.3}, "r²SCAN-D4 against ωB97M-V": {"on_each_member's_sign": {"agree": 12, "disagree": 0}, "on_each_pair's_order": {"agree": 63, "disagree": 0, "too_close_to_tell": 3}, "mean_difference": 4.2, "mean_absolute_difference_as_percent_of_the_mean_size": 4.4, "mean_absolute_difference_in_changes_between_members_as_percent_of_their_mean_size": 5.0}, "ωB97M(2) against ωB97M-V": {"on_each_member's_sign": {"agree": 12, "disagree": 0}, "on_each_pair's_order": {"agree": 62, "disagree": 0, "too_close_to_tell": 4}, "mean_difference": 4.38, "mean_absolute_difference_as_percent_of_the_mean_size": 4.7, "mean_absolute_difference_in_changes_between_members_as_percent_of_their_mean_size": 5.1}, "CCSD(T) against ωB97M-V": {"on_each_member's_sign": {"agree": 12, "disagree": 0}, "on_each_pair's_order": {"agree": 61, "disagree": 0, "too_close_to_tell": 5}, "mean_difference": 3.71, "mean_absolute_difference_as_percent_of_the_mean_size": 4.8, "mean_absolute_difference_in_changes_between_members_as_percent_of_their_mean_size": 9.9}}}, {"quantity": "the saddle point's enthalpy over the separate reactants at 298 K, in kJ/mol", "methods_and_checks": ["Single points, in Gaussian bases, on PBE0-D3(BJ) structures, with shared vibrational and spin–orbit terms. CCSD(T) is in a triple-zeta basis, with MP2's correction to quadruple zeta. A member may never have been made. The check that follows covers only the members that are marked as within it. A check on 9 measured activation energies (of β-hydride elimination from alkyls of B, Al and Ga, and of the decay of SiH4, Si2H6 and GeH4) missed its marks, as only 5 gave a saddle in PBE0. With ωB97M-V added for such saddles, 9 of the same cases give one, and ωB97M-V is off by a mean of 10 kJ/mol (6.3%), and most on Si2H6, whose saddle lies under its products. Its changes between like molecules are 83% off, and too few are clear for a verdict."], "members": [{"member": "Be(NEtMe)2", "note": "In enthalpy the saddle lies below the separate products, so parting those takes more than this barrier.", "ωB97M-V": 156.4, "PBE0-D3(BJ)": 155.5, "r²SCAN-D4": 143.8, "ωB97M(2)": 158.9, "CCSD(T)": 159.1}, {"member": "Mg(NEtMe)2", "note": "In enthalpy the saddle lies below the separate products, so parting those takes more than this barrier.", "ωB97M-V": 118.9, "PBE0-D3(BJ)": 116.7, "r²SCAN-D4": 104.2, "ωB97M(2)": 121.8, "CCSD(T)": 121.1}, {"member": "Sr(NEtMe)2", "note": "In enthalpy the saddle lies below the separate products, so parting those takes more than this barrier.", "ωB97M-V": 82.3, "PBE0-D3(BJ)": 91.2, "r²SCAN-D4": 81.1, "ωB97M(2)": 87.7, "CCSD(T)": 85.4}, {"member": "Ba(NEtMe)2", "note": "In enthalpy the saddle lies below the separate products, so parting those takes more than this barrier.", "ωB97M-V": 84.8, "PBE0-D3(BJ)": 97.6, "r²SCAN-D4": 89.5, "ωB97M(2)": 91.2, "CCSD(T)": 89.3}, {"member": "Zn(NEtMe)2", "ωB97M-V": 169.3, "PBE0-D3(BJ)": 167.1, "r²SCAN-D4": 156.1, "ωB97M(2)": 171.6, "CCSD(T)": 166.9}, {"member": "Cd(NEtMe)2", "ωB97M-V": 166.2, "PBE0-D3(BJ)": 165.5, "r²SCAN-D4": 154.9, "ωB97M(2)": 169.5, "CCSD(T)": 168.9}, {"member": "Ge(NEtMe)2", "ωB97M-V": 152.4, "PBE0-D3(BJ)": 143.4, "r²SCAN-D4": 133.2, "ωB97M(2)": 156.0, "CCSD(T)": 153.2}, {"member": "Sn(NEtMe)2", "ωB97M-V": 130.6, "PBE0-D3(BJ)": 127.3, "r²SCAN-D4": 118.7, "ωB97M(2)": 135.8, "CCSD(T)": 134.0}, {"member": "Pb(NEtMe)2", "ωB97M-V": 111.3, "PBE0-D3(BJ)": 110.1, "r²SCAN-D4": 102.1, "ωB97M(2)": 117.7, "CCSD(T)": 114.3}, {"member": "S(NEtMe)2", "ωB97M-V": 383.1, "PBE0-D3(BJ)": 365.9, "r²SCAN-D4": 351.9, "ωB97M(2)": 380.8, "CCSD(T)": 379.5}, {"member": "Se(NEtMe)2", "ωB97M-V": 203.4, "PBE0-D3(BJ)": 173.6, "r²SCAN-D4": 145.8, "ωB97M(2)": 192.5, "CCSD(T)": 178.9}, {"member": "Te(NEtMe)2", "note": "ωB97M-V's barrier is 25 kJ/mol above CCSD(T)'s 204 (both electronic), so the main value is unsure.", "ωB97M-V": 209.5, "PBE0-D3(BJ)": 179.4, "r²SCAN-D4": 153.0, "ωB97M(2)": 198.3, "CCSD(T)": 184.1}], "agreement": {"margin": 4.0, "all methods": {"on_each_member's_sign": {"agree": 12, "disagree": 0}, "on_each_pair's_order": {"agree": 57, "disagree": 2, "too_close_to_tell": 7}}, "PBE0-D3(BJ) against ωB97M-V": {"on_each_member's_sign": {"agree": 12, "disagree": 0}, "on_each_pair's_order": {"agree": 63, "disagree": 0, "too_close_to_tell": 3}, "mean_difference": -6.24, "mean_absolute_difference_as_percent_of_the_mean_size": 6.0, "mean_absolute_difference_in_changes_between_members_as_percent_of_their_mean_size": 18.1}, "r²SCAN-D4 against ωB97M-V": {"on_each_member's_sign": {"agree": 12, "disagree": 0}, "on_each_pair's_order": {"agree": 57, "disagree": 2, "too_close_to_tell": 7}, "mean_difference": -19.5, "mean_absolute_difference_as_percent_of_the_mean_size": 12.4, "mean_absolute_difference_in_changes_between_members_as_percent_of_their_mean_size": 25.5}, "ωB97M(2) against ωB97M-V": {"on_each_member's_sign": {"agree": 12, "disagree": 0}, "on_each_pair's_order": {"agree": 63, "disagree": 0, "too_close_to_tell": 3}, "mean_difference": 1.13, "mean_absolute_difference_as_percent_of_the_mean_size": 3.2, "mean_absolute_difference_in_changes_between_members_as_percent_of_their_mean_size": 7.7}, "CCSD(T) against ωB97M-V": {"on_each_member's_sign": {"agree": 12, "disagree": 0}, "on_each_pair's_order": {"agree": 63, "disagree": 0, "too_close_to_tell": 3}, "mean_difference": -2.79, "mean_absolute_difference_as_percent_of_the_mean_size": 4.0, "mean_absolute_difference_in_changes_between_members_as_percent_of_their_mean_size": 12.1}}}]}